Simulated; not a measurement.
{"formula": "TiNi6In", "space_group": "P-6m2", "property": "relaxed structure and formation energy", "method": {"name": "r²SCAN", "program": "dft", "known_error": "On magnetic metals in our tests, it missed measured formation enthalpies by 0.08 eV per atom and volumes by 2% on average. Its competing phases and elements may have used any of our builds. Put on one zero, their energies agreed within 0.13 meV per atom in nine of ten, but about one magnetic run in fifty ended in another state."}, "notes": ["A learned potential took the relaxation's first steps, and DFT finished it. No distortion of lower symmetry was looked for, except any that an order of spins or orbitals brings, so the crystal may be unstable against one.", "The hull is built from a list of measured and predicted phases of these elements, in the same method. Most of those were relaxed by a learned potential and then loosely by DFT, which in a few left the potential's cell as it was.", "In our tests the cohesive energies of 22 transition metals missed by 0.4 eV per atom on average, and a compound carries its elements' errors in proportion.", "The states at the Fermi level are averaged over about 0.1 eV.", "A label such as Ni1 counts that element's sites, in the structure's order.", "The formation energy is relative to ω-Ti (lower in r²SCAN than its usual form), ferromagnetic fcc Ni and tetragonal In."], "caution": "Some of these results are doubtful; see the notes after them.", "structure": {"cell": {"a": 5.179, "c": 4.141}, "sites": [["Ti", "1a", 0, 0, 0], ["Ni", "3j", 0.509, 0.491, 0], ["Ni", "3k", 0.8289, 0.1711, 0.5], ["In", "1d", "1/3", "2/3", 0.5]], "relaxed_in": "r²SCAN", "before_relaxation": {"source": "a calculated one from the Alexandria database", "space_group": "P-6m2", "cell": {"a": 5.241, "c": 4.182}, "sites": [["Ti", "1a", 0, 0, 0], ["Ni", "3j", 0.5089, 0.4911, 0], ["Ni", "3k", 0.8299, 0.1701, 0.5], ["In", "1d", "1/3", "2/3", 0.5]]}}, "values": {"formation_energy_eV_per_atom": -0.203, "energy_above_hull_meV_per_atom": 85, "cohesive_energy_eV_per_atom": 4.58, "band_gap_eV": 0.0, "states_at_fermi_level_per_eV_per_atom": 0.67, "unenhanced_sommerfeld_coefficient_mJ_per_K2_per_mol_of_atoms": 1.58, "density_g_per_cm3": 8.89, "volume_Å3_per_atom": 12.02, "magnetic_order": "antiferromagnetic", "kind_of_order_is_decided_in_this_method": false, "net_moment_μB_per_formula_unit": 0.0, "dimensions_of_bonding": 3, "is_polar": false, "nearest_neighbours_Å": {"Ni–Ni": 2.45, "Ti–Ni": 2.58, "Ni–In": 2.59}, "neighbours": {"Ti": "12 Ni (6 at 2.58 and 6 at 2.59 Å) [anticuboctahedron]", "Ni1": "8 Ni (2 at 2.45, 4 at 2.52 and 2 at 2.73 Å), 2 Ti at 2.59 Å and 2 In at 2.60 Å [anticuboctahedron]", "Ni2": "8 Ni (6 at 2.52 and 2 at 2.66 Å), 2 Ti at 2.58 Å and 2 In at 2.59 Å [anticuboctahedron]", "In": "12 Ni (6 at 2.59 and 6 at 2.60 Å) [anticuboctahedron]"}, "shortest_distances_of_other_pairs_Å": {"Ti–In": 3.64}, "lowest_mixture_of_other_formulas": [{"formula": "TiNi3", "space_group": "P6_3/mmc", "share_of_atoms": 0.5, "formation_energy_eV_per_atom": -0.465, "structure_is_from": "the Materials Project"}, {"formula": "NiIn", "space_group": "P6/mmm", "share_of_atoms": 0.25, "formation_energy_eV_per_atom": -0.222, "structure_is_from": "the Materials Project"}, {"formula": "Ni", "share_of_atoms": 0.25}], "energy_above_that_mixture_meV_per_atom": 85}, "notes_on_the_results": {"notes": ["Another structure of this formula, one built by analogy with a form of TiNi₆Al, in space group P4/mmm, lies 60 meV per atom below the crystal. That structure has a formation energy of −0.264 eV per atom and 12.0 Å³ per atom, and is listed with 8 atoms in its primitive cell. On its own mesh of k-points, that structure's gap is zero in r²SCAN.", "The magnetic order is undecided, since the lowest states are too close to rank with confidence. Only some starts reach its moments, and DFT often gives such a metal moments that the real one lacks, so this one's may not be real."]}, "run_times": {"relaxation_and_ground_state": ["The learned potential PET-OMat, first guess at the structure, which DFT may not use (8 atoms): 9 s on 4 vCPUs (AMD EPYC).", "r²SCAN single point, 15 runs (8 atoms): from 10 s (150 k-points, spin-polarised) to 40 s (441 k-points, spin-polarised, light settings) on 4 vCPUs (Intel Xeon), summing to 5.8 min.", "r²SCAN single point, 5 runs (spin-polarised): from 17 s (8 atoms, 441 k-points, light settings) to 48 s (16 atoms, 600 k-points) on 16 vCPUs (Intel Xeon), summing to 2.3 min.", "r²SCAN relaxation (8 atoms, 441 k-points, 6 steps): 15 s on 4 vCPUs (Intel Xeon).", "r²SCAN relaxation (16 atoms, 600 k-points, spin-polarised, 4 steps): 2.1 min on 16 vCPUs (Intel Xeon).", "r²SCAN single point with band energies (16 atoms, 600 k-points, bands at 225 k-points, spin-polarised): 2.3 min on 16 vCPUs (Intel Xeon).", "Together these used 2.2 vCPU-hours."]}}